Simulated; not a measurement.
{"formula": "SmPdP", "space_group": "P6_3/mmc", "property": "band gap", "method": {"name": "HSE06, without phonons or spin–orbit coupling", "program": "our DFT code", "known_error": "In our tests HSE06 closed several narrow gaps, of up to 0.3 eV, and an optical one of 0.75 eV. A zero can also be false where the real crystal has a lower symmetry."}, "notes": ["The remaining notes are on the crystal's structure and ground state.", "Sm is calculated as trivalent, with its 4f electrons held in the core, so their moment and levels are left out. Its PAW file is pslibrary's, regenerated with an added f projector that was set by agreement with VASP."], "values": {"band_gap_eV": 0.0}, "structure": {"cell": {"a": 4.184, "c": 7.748}, "sites": [["Sm", "2a", 0, 0, 0], ["Pd", "2c", "1/3", "2/3", 0.25], ["P", "2d", "1/3", "2/3", 0.75]], "relaxed_in": "r²SCAN", "starting_structure": "a calculated one from the Materials Project"}, "ground_state": {"method": "r²SCAN", "program": "our DFT code", "energy_above_hull_meV_per_atom": 0, "band_gap_eV": 0.0, "magnetic_order_without_4f_moments": "none"}, "run_times": {"this_property": ["Our DFT code, HSE06 single point with band energies (6 atoms, 196 k-points, bands at 3 k-points): 56 s on 16 vCPUs (AMD EPYC)."]}}